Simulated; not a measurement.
{"formula": "Tl2NpTe2O8", "space_group": "P-1", "property": "magnetic ordering temperature, exchange couplings and magnons", "method": {"name": "r²SCAN+U (U = 1 eV on Np) fit to collinear orders' energies, with a classical Monte Carlo", "program": "The DFT code and UppASD 6.0.2", "known_error": "Our tests had too few crystals with such spins to give its error."}, "notes": ["The couplings are from the energies of collinear orders, with the relaxed crystal held. 16 runs were made, in cells of up to 52 atoms. The k-meshes have 12 to 27 points.", "The Curie–Weiss temperature is much rougher than an ordering temperature, and can have the wrong sign where couplings compete.", "With the same couplings, quantum spins S would have mean-field and Curie–Weiss temperatures (S + 1)/S times as large as these classical ones.", "With a U the couplings and magnons may still be too strong. Classical spins order too low, which can hide that in the temperature.", "The remaining notes are on the crystal's structure and ground state.", "The ground state's moments on neptunium are the spins alone, without the orbital moments that spin–orbit coupling brings. The real moments on neptunium, and their order, may be quite different, or they may vanish.", "With spin–orbit coupling a gap in r²SCAN+U is usually too narrow, so it needn't be nearer the real one than the gap without.", "r²SCAN+U can choose the wrong magnetic order, or give one to a crystal that really has none."], "caution": "Some of these results are doubtful; see the notes after them.", "values": {"neel_temperature_K": null}, "structure": {"cell": {"a": 7.529, "b": 7.957, "c": 9.084, "alpha": 92.83, "beta": 107.94, "gamma": 108.1}, "sites": [["Tl", "2i", 0.037, 0.418, 0.1844], ["Tl", "2i", 0.2865, 0.4304, 0.5978], ["Np", "2i", 0.1203, 0.9412, 0.2154], ["Te", "2i", 0.3334, 0.9067, 0.6301], ["Te", "2i", 0.3868, 0.2863, 0.9837], ["O", "2i", 0.0168, 0.0776, 0.3027], ["O", "2i", 0.1657, 0.7864, 0.4291], ["O", "2i", 0.1682, 0.1436, 0.05], ["O", "2i", 0.1764, 0.3044, 0.814], ["O", "2i", 0.2269, 0.8086, 0.1286], ["O", "2i", 0.2795, 0.7144, 0.737], ["O", "2i", 0.4243, 0.1124, 0.3784], ["O", "2i", 0.4314, 0.4958, 0.1175]], "relaxed_in": "r²SCAN+U (U = 1 eV on Np)", "starting_structure": "a guess, made by putting other elements into another crystal's structure, and relaxing or resizing it with learned potentials"}, "ground_state": {"method": "r²SCAN+U", "program": "dft", "energy_above_hull_meV_per_atom": 14, "magnetic_order": "antiferromagnetic"}, "notes_on_the_results": {"notes": ["Because of the f moments of Np, none of the figures below is given as a value.", "They are fitted to E = −Σ J e·e over pairs of unit vectors, so a positive J favours parallel spins. There are 7 couplings, out to 8.0 Å, which take in those of longer bonds. Of the couplings, 4 are too small to tell from none, and taken as none. The fit misses the energies by 0.00 meV per spin, where those energies span 0.54 meV per spin. The spins are Np 1.0 μB, by the orders' net moments. Spin–orbit coupling is left out, and the functional describes the f moments of Np badly, so what follows may be far from the truth.", "The chief couplings in meV, each with the first atom's number of such neighbours and how their spins lie: Np–Np −0.50 (1 at 4.06 Å, opposed), −0.01 (1 at 6.10 Å, opposed), −0.03 (1 at 6.19 Å, opposed).", "All of one atom's couplings add up to: Np +0.53 meV. In such a sum each counts as positive where it favours this order. In the model, parallel spins lie 0.53 meV per spin above this order, with the structure held.", "In the model this order is stable against every small turn, so no spiral, canting or other order lies lower.", "In a classical Monte Carlo (UppASD) it orders at 0.10 K, against 2.1 K in mean field. In one direction its order has next to no stiffness, since its layers or chains are hardly coupled or since couplings cancel, and a lone layer or chain of such spins never quite orders. So the Monte Carlo's figure is only an estimate: the temperature at which the order spreads across the finite sample that was simulated, or across one of its layers. Whether and where the real crystal orders would depend on its anisotropy and on quantum fluctuations, which are left out. The Curie–Weiss temperature is −2.1 K for these classical spins.", "Magnons, by UppASD's linear spin-wave theory without anisotropy: their band is 0.51 meV wide, and long waves travel at 0.36 km/s in the fastest direction. The long waves' speed in the slowest direction couldn't be settled."]}, "run_times": {"this_property": ["r²SCAN+U single point, 16 runs (spin-polarised): from 38 s to 2.7 min (both of those: 52 atoms, 12 k-points) on 16 vCPUs, summing to 23 min.", "UppASD, classical Heisenberg Monte Carlo temperature scan with the model's ground state and spin waves (2 spins and 3 couplings per cell, supercells of some thousands of spins): 27 s on 16 vCPUs (AMD EPYC).", "Together these used 6.3 vCPU-hours."]}}